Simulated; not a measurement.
{"formula": "Bi6NbO12", "space_group": "R-3", "property": "relaxed structure and formation energy", "method": {"name": "r²SCAN", "program": "dft", "known_error": "On oxides and halides in our tests, it missed measured formation enthalpies by 0.07 eV per atom and volumes by 1% on average."}, "notes": ["A learned potential took the relaxation's first steps, and DFT finished it. No distortion of lower symmetry was looked for, except any that an order of spins or orbitals brings, so the crystal may be unstable against one.", "The values with spin–orbit coupling rest on a further run, with no atom moved. All the others leave it out. In our tests on four compounds of Pb, formation energies lay 0.12 eV per atom below measured enthalpies on average without the coupling, and 0.03 below with it.", "The hull is built from a list of measured and predicted phases of these elements, in the same method. Most of those were relaxed by a learned potential and then loosely by DFT, which in a few left the potential's cell as it was.", "In our tests the cohesive energies of 22 transition metals missed by 0.4 eV per atom on average, and a compound carries its elements' errors in proportion.", "Without spin–orbit coupling, which lowers free atoms of Tl, Pb, Bi and Po, the cohesive energy is too high.", "A label such as O1 counts that element's sites, in the structure's order.", "The formation energy is relative to rhombohedral Bi, bcc Nb and O₂ molecules.", "Our list of phases has no other structure of this formula, so none was compared."], "structure": {"cell": {"a": 10.321, "c": 9.462}, "sites": [["Bi", "18f", 0.0465, 0.2418, 0.6626], ["Nb", "3a", 0, 0, 0], ["O", "18f", 0.0412, 0.1772, 0.8824], ["O", "18f", 0.039, 0.2021, 0.3845]], "relaxed_in": "r²SCAN", "before_relaxation": {"source": "a calculated one from the Alexandria database", "space_group": "R-3", "cell": {"a": 10.327, "c": 9.571}, "sites": [["Bi", "18f", 0.0456, 0.248, 0.6582], ["Nb", "3a", 0, 0, 0], ["O", "18f", 0.0387, 0.1807, 0.884], ["O", "18f", 0.0388, 0.2097, 0.3899]]}}, "values": {"formation_energy_eV_per_atom": -1.537, "energy_above_hull_meV_per_atom": 47, "cohesive_energy_eV_per_atom": 4.39, "band_gap_eV": 0.0, "states_at_fermi_level_per_eV_per_atom": null, "unenhanced_sommerfeld_coefficient_mJ_per_K2_per_mol_of_atoms": null, "density_g_per_cm3": 8.78, "volume_Å3_per_atom": 15.31, "magnetic_order": "none", "formation_energy_with_spin_orbit_eV_per_atom": -1.391, "band_gap_with_spin_orbit_eV": 0.0, "states_at_fermi_level_with_spin_orbit_per_eV_per_atom": null, "dimensions_of_bonding": 3, "is_polar": false, "nearest_neighbours_Å": {"Nb–O": 2.0, "Bi–O": 2.18}, "neighbours": {"Bi": "7 O (3 at 2.18 and 4 at 2.60 to 2.82 Å)", "Nb": "6 O at 2.00 Å [NbO₆ octahedron]", "O1": "1 Nb at 2.00 Å and 3 Bi (1 at 2.18, 1 at 2.79 and 1 at 2.82 Å)", "O2": "4 Bi (2 at 2.18, 1 at 2.60 and 1 at 2.66 Å, the nearest two 132° apart)"}, "shortest_distances_of_other_pairs_Å": {"Bi–Bi": 3.83, "Bi–Nb": 3.87}, "lowest_mixture_of_other_formulas": [{"formula": "Bi3NbO7", "space_group": "P-1", "share_of_atoms": 0.579, "formation_energy_eV_per_atom": -1.846, "structure_is_by_analogy": true}, {"formula": "Bi4O7", "space_group": "P-1", "share_of_atoms": 0.289, "formation_energy_eV_per_atom": -1.197, "structure_is_from": "the Materials Project"}, {"formula": "Bi2O3", "space_group": "P2_1/c", "share_of_atoms": 0.132, "formation_energy_eV_per_atom": -1.284, "structure_is_from": "the Materials Project"}], "energy_above_that_mixture_meV_per_atom": 47}, "notes_on_the_results": {"notes": ["The relaxed crystal is itself among the listed phases, one from Alexandria.", "No lower state came from starting with parallel spins.", "Its Fermi level lies about 0.2 eV below a gap of about 3.1 eV, with 1 hole between them for every 19 atoms.", "No value is given for the states at the Fermi level or the Sommerfeld coefficient, since the states vary too steeply with energy there for an average to describe them."]}, "run_times": {"relaxation_and_ground_state": ["The learned potential PET-MAD, first guess at the structure, which DFT may not use (19 atoms): 15 s on 4 vCPUs (AMD EPYC).", "r²SCAN single point, 2 runs (19 atoms): 11 s (100 k-points, light settings) and 53 s (54 k-points, spin-polarised) on 4 vCPUs (AMD EPYC).", "r²SCAN single point, 2 runs (19 atoms, 100 k-points, spin-polarised, light settings): 19 to 20 s each on 16 vCPUs.", "r²SCAN relaxation, 2 runs (19 atoms): 17 s (325 k-points, 2 steps) and 40 s (162 k-points, 10 steps) on 16 vCPUs (AMD EPYC).", "r²SCAN single point with band energies (19 atoms, 160 k-points, bands at 138 k-points): 14 s on 16 vCPUs (AMD EPYC).", "r²SCAN single point with density of states (19 atoms, 81 k-points, 648-point k-mesh for the density of states): 7 s on 16 vCPUs (AMD EPYC).", "r²SCAN+SOC single point with density of states (19 atoms, 81 k-points, 648-point k-mesh for the density of states): 2.5 min on 16 vCPUs (AMD EPYC).", "Together these used 76 vCPU-minutes."]}}